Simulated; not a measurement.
{"material": "amorphous Si₃N₄", "defect": "P in place of Si", "method": "These results are calculated by density functional theory, in the hybrid HSE06 unless a key names another functional. The film is modelled by 6 periodic cells, with no surface, which were chosen from 32 for a low energy, a wide gap and few dangling bonds. First learned NEP potentials quenched them from the melt at about 20 K/ps and a chosen density, with springs against gas molecules, and the learned PET-MAD-S 1.6 annealed those. r²SCAN then aged each by keeping whichever of over 100 local disturbances lowered it, and r²SCAN+rVV10 relaxed it to zero stress. Plain r²SCAN then relaxed its atoms once more. Each site is a random Si atom of a cell. The film only relaxes about the defect, and isn't melted or annealed with it, so an impurity that was there during growth may be bonded otherwise. Our plane-wave PAW DFT code relaxed each charge at fixed volume and spin, first in r²SCAN (500 eV) from distorted starts and from the neighbouring charges' structures, and then in HSE06 (450 eV) from the best of those, at Γ. Spin–orbit coupling and zero-point motion are left out. Charged cells have Kumagai and Oba's correction, and vertical levels that of Gake et al., both in our own code, with the film's dielectric constants from perturbation theory in r²SCAN, at Γ in one to three of its cells.", "known_error": "In our tests, mostly on vacancies, H and main-group guests in oxides and nitrides, a site's thermodynamic level in HSE06 moved by 0.05 eV in VASP at the same structures (root mean square), by 0.2 in a cell four times as large, and by 0.2 with 60% more starts, which moved a mean of six sites by 0.1. Most hardly moved, and a few by 1 eV or more. Those starts moved HSE06's vertical levels by 0.4 eV, and formation energies in both HSE06 and r²SCAN by 0.2, apart from two sites in Si₃N₄. Where we compared them, HSE06's gaps of such cells lay from about 1.5 eV under measured ones (SiO₂ and AlN) to about 1 over (Nb₂O₅), so whether a level near an edge is in a real film's gap isn't settled.", "check_against_measurements": "We found no measured level of an identified defect in an amorphous nitride. In HSE06, eleven vertical levels in amorphous oxides were 0.9 eV from measured absorption, photoemission and detrapping energies (root mean square), which misses our bar of 0.6, though an absorption also has the attraction that these leave out. The error in a change was 1.2 eV, against 2.1 for predicting none. HSE06's thermodynamic levels in two silicate glasses failed against redox potentials in melts: under 80% of pairs were in order, and changes were worse than predicting none. A melt compensates each charge and these cells don't, and the errors follow the defect's charge, by about 1 eV for each unit.", "definitions": "A level is the Fermi level at which two relaxed charges are equal in energy, whatever barrier lies between them. A vertical level keeps the atoms of its first charge, and has no attraction between electron and hole. Each method's edges are its own highest filled and lowest empty levels of the same cell with nothing added. They can be tail states, and they and the film's own traps can lie on the miscoordinated atoms that a fast quench leaves. U is the level at which a charge gains an electron less that at which it loses one. It is given only at sites where every carrier is on or beside the defect, and the spin on the P changes in both steps with no bond between anions made or broken, so its mean needn't be the difference of the mean levels. A carrier counts as spread if under about half of it lies in a sphere of 15 atoms' volume. So small a cell can't hold a shallow, hydrogen-like state. A state with no unpaired electron is spin-restricted. Each method has its own state of each charge, which is the lowest that it found, except that one with a spread carrier has to be 0.7 eV lower to count, and one with a carrier trapped elsewhere 0.5 eV. Charges that weren't tried can be lower, as the film itself can trap further carriers. A bond is any contact within 0.45 Å of the covalent radii's sum that no third atom bridges at over 80°. Formation energies have the Fermi level at the method's own valence edge, and exchange atoms with black P and Si. They leave out what the glass itself gained, where undoing the defect shows a gain. If the P held all the change, its formal valence would be the charge plus 4. An atom's spin or share is that in its Voronoi cell.", "charges_tried": ["+1", "0", "−1"], "site": "1 of 6", "place_angstrom": [8.1, 5.7, 3.0], "bonds_of_the_Si_that_was_there_in_r2scan": "N at 1.69, N at 1.74, N at 1.75, N at 1.78 Å", "the_host_cells_atoms_by_number_of_bonds_in_r2scan": {"N": {"2": 2, "3": 59, "4": 3}, "Si": {"4": 47, "5": 1}}, "structure_before_relaxing_made_from_the_r2scan_host": {"lattice_angstrom": [[10.575, -0.064, 0.261], [-0.064, 10.598, 0.263], [0.263, 0.264, 11.013]], "positions_angstrom": {"N1": [5.86, 10.84, 11.1], "N2": [1.04, 10.21, 10.11], "N3": [1.37, 6.85, 0.72], "N4": [6.43, 2.37, 1.78], "N5": [6.8, 9.66, 8.43], "N6": [8.39, 6.2, 10.45], "N7": [9.11, 1.7, 3.11], "N8": [3.41, 5.21, 10.64], "N9": [2.42, 2.71, 6.55], "N10": [6.67, 8.37, 11.04], "N11": [2.14, 8.82, 8.37], "N12": [4.31, 4.57, 7.54], "N13": [10.57, 7.93, 3.21], "N14": [2.46, 6.14, 8.75], "N15": [5.8, 4.85, 0.33], "N16": [7.61, 4.13, 3.67], "N17": [10.26, 10.36, 1.89], "N18": [6.0, 1.8, 7.98], "N19": [4.03, 0.7, 6.29], "N20": [7.78, 2.88, 6.27], "N21": [1.61, 2.52, 3.01], "N22": [7.38, 2.46, 10.07], "N23": [0.66, 5.0, 5.82], "N24": [8.38, 9.47, 3.97], "N25": [6.26, 0.21, 5.34], "N26": [8.85, 6.24, 7.53], "N27": [10.48, 2.3, 5.57], "N28": [8.78, 1.52, 8.12], "N29": [8.35, 6.68, 4.36], "N30": [3.2, 0.76, 8.81], "N31": [2.04, 1.33, 0.42], "N32": [7.31, 10.53, 1.84], "N33": [10.16, 8.44, 5.83], "N34": [1.06, 0.19, 6.83], "N35": [1.49, 5.61, 3.24], "N36": [4.04, 6.52, 1.69], "N37": [0.43, 5.0, 10.42], "N38": [5.37, 7.15, 4.33], "N39": [10.44, 2.09, 10.45], "N40": [3.53, 3.65, 1.97], "N41": [6.86, 6.54, 2.11], "N42": [10.54, 3.8, 8.13], "N43": [7.3, 8.27, 6.18], "N44": [0.49, 6.99, 7.58], "N45": [6.46, 5.39, 5.93], "N46": [9.54, 5.72, 2.01], "N47": [3.12, 4.54, 4.73], "N48": [3.68, 8.89, 10.78], "N49": [2.29, 3.32, 9.22], "N50": [8.63, 10.54, 10.34], "N51": [7.07, 4.43, 8.45], "N52": [9.64, 9.11, 8.41], "N53": [4.94, 8.86, 2.1], "N54": [4.69, 2.59, 10.42], "N55": [8.99, 0.14, 5.95], "N56": [4.15, 0.78, 2.23], "N57": [5.3, 2.98, 5.49], "N58": [2.66, 7.0, 5.89], "N59": [3.76, 9.32, 4.57], "N60": [6.28, 6.78, 8.38], "N61": [2.3, 9.06, 2.24], "N62": [4.75, 8.52, 6.75], "N63": [8.3, 3.71, 0.99], "N64": [0.56, 10.64, 4.13], "Si65": [5.8, 1.62, 9.67], "Si66": [0.72, 9.53, 2.73], "Si67": [7.63, 9.87, 5.49], "Si68": [2.42, 4.09, 3.21], "Si69": [3.72, 9.75, 2.94], "Si70": [4.95, 8.96, 0.35], "Si71": [2.12, 7.3, 7.59], "Si72": [2.7, 9.78, 9.67], "Si73": [0.77, 0.85, 11.01], "Si74": [4.17, 4.9, 0.93], "Si75": [7.39, 2.81, 8.03], "Si76": [10.58, 10.13, 5.98], "Si77": [6.89, 6.89, 5.23], "Si78": [8.92, 1.62, 9.87], "Si79": [9.34, 8.07, 4.35], "Si80": [0.84, 3.38, 6.35], "Si81": [9.26, 5.02, 0.46], "Si82": [5.87, 5.29, 7.54], "Si83": [10.4, 5.42, 7.49], "Si84": [5.35, 7.23, 2.63], "Si85": [7.79, 5.95, 8.82], "Si86": [7.97, 2.89, 2.5], "Si87": [0.63, 3.56, 9.45], "Si88": [6.81, 3.87, 5.22], "Si89": [6.26, 8.34, 7.6], "Si90": [1.91, 5.74, 4.95], "Si91": [9.7, 7.76, 7.34], "Si92": [5.56, 1.5, 6.33], "Si93": [8.32, 10.19, 8.65], "Si94": [6.71, 3.36, 0.37], "Si95": [8.81, 0.06, 2.5], "Si96": [3.34, 4.7, 8.97], "Si97": [7.46, 9.94, 11.36], "Si98": [3.16, 2.06, 9.98], "Si99": [0.45, 6.52, 2.19], "Si100": [6.74, 6.39, 0.4], "Si101": [1.89, 6.0, 10.43], "Si102": [9.05, 1.78, 6.37], "Si103": [2.88, 2.01, 1.82], "Si104": [3.81, 3.69, 6.05], "Si105": [0.2, 1.76, 3.68], "Si106": [4.66, 10.0, 5.84], "Si107": [2.61, 1.06, 7.12], "Si108": [0.65, 9.73, 8.48], "Si109": [2.79, 7.73, 1.17], "Si110": [4.08, 7.78, 5.33], "Si111": [5.81, 0.81, 1.54], "P112": [8.1, 5.7, 3.0]}}, "gap_in_hse06_ev": 4.44, "gap_in_r2scan_ev": 3.48, "levels": [{"charges": "+1/0", "above_valence_edge_in_hse06_ev": 3.69, "below_conduction_edge_in_hse06_ev": 0.74, "above_valence_edge_in_r2scan_ev": 2.93}, {"charges": "0/−1", "above_valence_edge_in_hse06_ev": 2.5, "below_conduction_edge_in_hse06_ev": 1.94, "above_valence_edge_in_r2scan_ev": 1.89}, {"charges": "+1/−1", "above_valence_edge_in_hse06_ev": 3.1, "below_conduction_edge_in_hse06_ev": 1.34, "above_valence_edge_in_r2scan_ev": 2.41}], "vertical_levels": [{"from_charge": "0", "to_charge": "+1", "above_valence_edge_in_hse06_ev": 1.77, "below_conduction_edge_in_hse06_ev": 2.66}, {"from_charge": "0", "to_charge": "−1", "above_valence_edge_in_hse06_ev": 4.49, "below_conduction_edge_in_hse06_ev": -0.06, "notes_on_hse06": ["Here it lies within the conduction band."]}, {"from_charge": "−1", "to_charge": "0", "above_valence_edge_in_hse06_ev": 0.46, "below_conduction_edge_in_hse06_ev": 3.98}], "u_by_charge_in_hse06_ev": {"0": -1.19}, "states_in_hse06": [{"charge": "+1", "unpaired_electrons": 0, "lowest_of_the_charges_tried_at_fermi_levels": "below 3.10 eV", "formation_energy_in_r2scan_ev": 1.27, "correction_included_in_hse06_ev": 0.22, "bonds_of_the_added_P": "N at 1.62, N at 1.66, N at 1.67, N at 1.70 Å", "unpaired_electrons_tried_in_either_method": [0], "starts": {"HSE06": 1, "r²SCAN": 7}, "largest_force_ev_per_angstrom": 0.034}, {"charge": "0", "unpaired_electrons": 1, "carriers": "on or beside the defect", "formation_energy_in_r2scan_ev": 4.21, "bonds_of_the_added_P": "N at 1.65, N at 1.70, N at 1.71, N at 2.10 Å", "atoms_with_most_spin": [{"atom": "P112", "spin": 0.39}, {"atom": "N16", "spin": 0.21, "from_the_added_atom_angstrom": 2.1, "bonds": "Si at 1.68, Si at 1.69, P at 2.10 Å"}], "unpaired_electrons_tried_in_either_method": [1], "starts": {"HSE06": 1, "r²SCAN": 11}, "largest_force_ev_per_angstrom": 0.047, "relaxed_positions_of_atoms_that_moved_over_0.15_angstrom": {"N16": [7.54, 3.99, 3.76], "N41": [6.92, 6.73, 2.06], "N46": [9.54, 5.9, 1.93], "P112": [8.1, 5.79, 2.84]}}, {"charge": "−1", "unpaired_electrons": 0, "carriers": "on or beside the defect", "lowest_of_the_charges_tried_at_fermi_levels": "above 3.10 eV", "formation_energy_in_r2scan_ev": 6.1, "correction_included_in_hse06_ev": 0.2, "bonds_of_the_added_P": "N at 1.67, N at 1.71, N at 1.73 Å", "unpaired_electrons_tried_in_either_method": [0, 2], "starts": {"HSE06": 1, "r²SCAN": 17}, "largest_force_ev_per_angstrom": 0.012, "relaxed_positions_of_atoms_that_moved_over_0.15_angstrom": {"N16": [7.52, 3.94, 3.79], "N29": [8.3, 6.87, 4.06], "N46": [9.51, 6.02, 1.84], "Si77": [6.89, 6.82, 5.06], "Si100": [6.65, 6.37, 0.28], "P112": [8.29, 7.13, 2.37]}}]}